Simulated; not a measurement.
{"formula": "Rb2GeTeSeS", "space_group": "C2/m", "property": "Bader charges", "method": {"name": "r²SCAN+rVV10, with Bader's analysis of the density", "program": "our DFT code", "known_error": "In our tests on over 100 crystals, our DFT code's and VASP's mean charges of an element differed by 0.01 e in the median, and by about 0.3 e at most, in perchlorates, where our DFT code's match a calculation with all the electrons."}, "notes": ["A Bader charge is not an oxidation state: in a salt it's usually smaller, and in an alloy it also counts how the atoms share the space.", "Our own script averages the atoms' charges, and gives any maximum of the density on a bond between two like atoms of a non-metal or metalloid to those atoms.", "The values leave out spin–orbit coupling.", "The remaining notes are on the crystal's structure and ground state.", "The gap in r²SCAN+rVV10 is typically 20 to 30% too narrow, by our tests."], "values": {"mean_charges_e": {"Rb": 0.81, "Ge": 1.02, "Te": -0.73, "Se": -0.96, "S": -0.95}, "mean_basin_volumes_Å3": {"Rb": 29.8, "Ge": 16.3, "Te": 52.5, "Se": 44.3, "S": 34.6}}, "structure": {"cell": {"a": 13.992, "b": 7.15, "c": 10.221, "beta": 125.81}, "sites": [["Rb", "4i", 0.0778, 0, 0.3575], ["Rb", "4i", 0.2715, 0, 0.1523], ["Ge", "4i", 0.3866, 0, 0.8211], ["Te", "4i", 0.4035, 0, 0.5887], ["Se", "4i", 0.2031, 0, 0.7689], ["S", "4g", 0, 0.263, 0]], "relaxed_in": "r²SCAN+rVV10", "starting_structure": "a calculated one from the Open Quantum Materials Database"}, "ground_state": {"method": "r²SCAN+rVV10", "program": "our DFT code", "energy_above_hull_meV_per_atom": 8, "magnetic_order": "none"}, "notes_on_the_results": {"notes": ["The remaining notes are on the crystal's structure and ground state.", "The crystal's relaxation began in space group P-1 with 12 atoms in the primitive cell, and ended within 0.03 Å of the higher symmetry of space group C2/m."]}, "run_times": {"this_property": ["Our DFT code, r²SCAN+rVV10 single point with Bader charges (12 atoms, 120 k-points): 30 s on 16 vCPUs (Intel Xeon)."]}}